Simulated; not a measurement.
{"material": "amorphous Al₃₇Sn₃₆Zn₂₇ oxide", "family": "amorphous oxide semiconductors", "design": {"base": "Zn", "second": "Sn", "second_percent": 36, "third": "Al", "third_percent": 37, "fourth": null, "fourth_percent": 0}, "nominal_atomic_percent": {"Al": 14.54, "O": 60.71, "Sn": 14.15, "Zn": 10.61}, "method": "One cell of this glass, which learned potentials quenched from the melt and DFT then relaxed. One cell's values scatter about the glass's. Springs kept the hot anions from pairing. So fast a quench leaves more disorder than a real glass has, and the composition may really crystallise or unmix. VASP then calculated the cells in r²SCAN+rVV10 at one k-point, without spin. A cell counts as relaxed if no force is over 0.15 eV/Å. A learned potential proposes how the ions follow a strain or a field, and directions in which it slides are pinned. That can leave one cell's modulus a fifth too high. The moduli are Voigt's averages, an upper bound. Neighbours are counted within 1.32 times the cation's usual distance to its three nearest anions, and their means are over the cations. The mean bond length averages each kind of bond's median. The formation energy is from the elements' crystals and molecules, whose runs had their own cutoff and k-meshes, with no correction. The electrons' responses are plain r²SCAN's. The spectrum is of independent electrons on a finer mesh, with the empty bands raised by HSE06's shift. Tauc's line is fitted where α is 30,000 to 200,000 per cm, and no gap is given where it ends well below the cells' lowest transitions. The index is at 633 nm, from ε∞ in a finite field, with that spectrum's dispersion.", "check_against_measurements": {"summary": "Against measurements on dense films and bulk glasses of oxides and oxynitrides, this method's mean error, and its root-mean-square error in a change, were: density 1% low and 5% (45 cases); Young's modulus 18% low and 21% (29 cases); index 1% high and 3% (34 cases); dielectric constant κ 3% low and 37% (76 cases); Tauc gap 13% low and 23% (31 cases, and 1 with no value). Over amorphous materials of all sorts, they were 1% high and 2% for 50 bond lengths, and 1% high and 13% for 53 coordination numbers. No formation energy or thermal conductivity was compared.", "properties": {"density": {"bar": "met", "least_change_taken_as_resolved": "12%"}, "Young's modulus": {"bar": "missed, with an error in a change of 21% (23% among films), against a bar of 11% and 64% for predicting no change", "least_change_taken_as_resolved": "26%"}, "refractive index": {"bar": "missed, with an error in a change of 4.1% among films, against a bar of 3.5% and 19% for predicting no change", "least_change_taken_as_resolved": "7%"}, "dielectric constant κ": {"bar": "missed, with an error in a change of 37% (45% among films), against a bar of 15% and 90% for predicting no change", "least_change_taken_as_resolved": "57%"}, "mean bond length": {"bar": "missed, with an error in a change of 2.7% among films, against a bar of 2% and 22% for predicting no change", "least_change_taken_as_resolved": "4%"}, "mean coordination number": {"bar": "missed, with an error in a change of 13% (15% among films), against a bar of 10% and 69% for predicting no change", "least_change_taken_as_resolved": "17%"}}}, "atoms_in_the_cell": {"Al": 14, "O": 59, "Sn": 14, "Zn": 10}, "density_g_per_cm3": 5.306, "youngs_modulus_gpa": 137.393, "mean_coordination": 5.0, "mean_bond_length_angstrom": 1.969, "formation_energy_ev_per_atom": -2.247, "bulk_modulus_gpa": 118.29, "shear_modulus_gpa": 52.584, "failures": [], "structure_from_the_learned_potential": {"cubic_cell_side_angstrom": 10.43, "positions_angstrom": {"Al": [[1.047, 2.401, 1.088], [8.726, 7.471, 6.773], [1.07, 4.411, 9.531], [5.731, 2.663, 8.492], [6.586, 1.572, 4.007], [0.462, 2.212, 6.23], [5.337, 0.839, 0.658], [9.302, 4.876, 1.612], [6.542, 6.344, 8.322], [8.845, 1.132, 8.264], [5.817, 0.023, 6.844], [2.84, 10.188, 1.475], [3.577, 9.457, 9.018], [6.879, 9.218, 9.006]], "O": [[3.002, 7.913, 8.253], [3.841, 0.681, 9.918], [8.879, 0.504, 0.696], [8.517, 7.466, 4.973], [4.937, 1.493, 7.416], [8.946, 5.029, 3.371], [5.226, 9.3, 8.275], [4.102, 0.881, 1.934], [1.145, 6.589, 2.484], [6.259, 5.825, 4.44], [6.95, 0.263, 5.253], [2.21, 3.354, 1.869], [2.36, 1.528, 4.041], [6.72, 1.317, 2.174], [9.358, 0.922, 3.717], [0.357, 3.483, 5.008], [5.967, 9.591, 0.33], [2.04, 2.763, 6.876], [8.801, 6.636, 1.492], [0.518, 8.13, 0.052], [3.753, 6.737, 1.679], [3.513, 4.301, 4.311], [8.782, 2.564, 9.374], [8.04, 5.674, 9.124], [9.319, 2.296, 6.984], [5.283, 6.262, 7.103], [1.447, 2.697, 9.775], [0.702, 0.567, 5.742], [6.771, 3.797, 7.627], [7.54, 8.82, 3.059], [6.131, 6.64, 2.022], [7.718, 4.178, 1.084], [4.891, 1.78, 4.304], [4.2, 3.497, 8.878], [3.105, 8.851, 0.318], [10.245, 0.135, 8.623], [7.32, 7.849, 7.793], [4.641, 9.463, 5.812], [7.448, 2.983, 4.537], [0.966, 6.116, 5.235], [8.474, 5.512, 6.535], [1.939, 8.494, 5.923], [10.141, 7.454, 7.987], [9.89, 3.012, 1.733], [5.482, 6.251, 9.77], [10.343, 5.194, 0.17], [2.85, 5.665, 6.989], [4.973, 4.093, 2.16], [3.595, 7.08, 4.502], [1.232, 0.613, 1.397], [2.273, 5.709, 9.7], [0.309, 4.618, 7.969], [2.497, 9.422, 3.107], [9.258, 9.241, 6.47], [7.316, 0.274, 8.062], [6.221, 2.052, 10.118], [0.008, 8.956, 3.8], [8.199, 8.637, 10.062], [2.399, 0.012, 8.009]], "Sn": [[1.625, 7.663, 4.059], [8.571, 9.588, 4.608], [0.856, 0.327, 3.632], [2.085, 4.466, 5.638], [2.032, 7.029, 0.79], [8.783, 4.102, 8.008], [3.013, 1.907, 8.471], [3.697, 2.711, 2.956], [8.001, 2.255, 0.827], [4.614, 5.781, 3.268], [9.317, 7.014, 9.997], [3.945, 7.651, 6.459], [7.704, 6.761, 3.243], [0.735, 9.553, 7.147]], "Zn": [[9.2, 2.94, 3.77], [6.8, 4.434, 5.646], [3.753, 0.195, 4.605], [3.99, 5.429, 8.64], [10.376, 9.982, 0.037], [1.408, 6.611, 7.839], [6.04, 5.005, 0.773], [7.722, 9.565, 1.366], [5.16, 7.78, 0.734], [9.698, 5.353, 5.063]]}}, "structure_relaxed_by_dft": {"cubic_cell_side_angstrom": 10.441, "positions_angstrom": {"Al": [[1.043, 2.402, 1.094], [8.734, 7.477, 6.781], [1.071, 4.419, 9.548], [5.727, 2.678, 8.499], [6.592, 1.572, 4.015], [0.459, 2.208, 6.235], [5.334, 0.846, 0.652], [9.314, 4.872, 1.612], [6.556, 6.34, 8.325], [8.851, 1.134, 8.276], [5.824, 0.029, 6.843], [2.845, 10.202, 1.474], [3.582, 9.467, 9.031], [6.879, 9.222, 9.006]], "O": [[3.009, 7.923, 8.264], [3.834, 0.682, 9.929], [8.875, 0.503, 0.675], [8.52, 7.47, 4.981], [4.945, 1.502, 7.418], [8.959, 5.034, 3.368], [5.226, 9.319, 8.274], [4.103, 0.891, 1.932], [1.149, 6.604, 2.481], [6.265, 5.824, 4.441], [6.955, 0.256, 5.255], [2.215, 3.346, 1.881], [2.365, 1.532, 4.053], [6.724, 1.323, 2.181], [9.373, 0.921, 3.715], [0.356, 3.483, 5.015], [5.966, 9.608, 0.32], [2.035, 2.764, 6.888], [8.806, 6.637, 1.496], [0.516, 8.139, 0.058], [3.761, 6.727, 1.674], [3.511, 4.312, 4.316], [8.778, 2.569, 9.379], [8.06, 5.685, 9.129], [9.329, 2.3, 6.995], [5.298, 6.269, 7.102], [1.441, 2.705, 9.795], [0.698, 0.563, 5.75], [6.769, 3.822, 7.648], [7.557, 8.828, 3.057], [6.139, 6.65, 2.028], [7.728, 4.183, 1.078], [4.897, 1.78, 4.316], [4.187, 3.499, 8.892], [3.104, 8.866, 0.318], [10.257, 0.141, 8.631], [7.328, 7.855, 7.805], [4.664, 9.463, 5.807], [7.454, 2.98, 4.564], [0.97, 6.12, 5.222], [8.491, 5.521, 6.546], [1.948, 8.506, 5.926], [10.153, 7.472, 7.991], [9.898, 3.013, 1.733], [5.496, 6.257, 9.775], [10.357, 5.199, 0.179], [2.854, 5.671, 6.996], [4.982, 4.098, 2.172], [3.607, 7.091, 4.502], [1.232, 0.617, 1.402], [2.273, 5.714, 9.711], [0.312, 4.631, 7.986], [2.507, 9.432, 3.108], [9.273, 9.247, 6.467], [7.328, 0.269, 8.065], [6.217, 2.063, 10.126], [0.018, 8.966, 3.811], [8.185, 8.632, 10.077], [2.397, 0.003, 8.021]], "Sn": [[1.636, 7.674, 4.062], [8.587, 9.596, 4.606], [0.863, 0.33, 3.642], [2.083, 4.473, 5.645], [2.045, 7.041, 0.788], [8.796, 4.11, 8.018], [3.01, 1.903, 8.476], [3.708, 2.717, 2.97], [8.003, 2.257, 0.827], [4.618, 5.791, 3.273], [9.325, 7.024, 10.017], [3.953, 7.658, 6.467], [7.714, 6.763, 3.247], [0.734, 9.552, 7.156]], "Zn": [[9.2, 2.946, 3.774], [6.781, 4.436, 5.665], [3.773, 0.174, 4.586], [3.993, 5.433, 8.65], [10.4, 10.002, 0.044], [1.411, 6.616, 7.861], [6.046, 5.007, 0.773], [7.728, 9.57, 1.362], [5.181, 7.79, 0.738], [9.708, 5.356, 5.066]]}}, "run_times": ["melt and quench on the learned potential PET-MAD-S 1.6 (with VASP's single points, to correct its pressure), 6 runs (97 to 104 atoms): 2,392 to 3,412 s each on 16 vCPUs (AMD EPYC, Intel Xeon).", "r²SCAN+rVV10 relaxation in VASP, 6 runs (97 to 104 atoms): 571 to 1,361 s each on 16 vCPUs (AMD EPYC, Intel Xeon).", "r²SCAN response to a field in VASP, 4 runs (97 to 104 atoms): 1,137 to 2,482 s each on 16 vCPUs (AMD EPYC, Intel Xeon).", "r²SCAN+rVV10 force constants in VASP, 4 runs (97 to 104 atoms): 1,113 to 2,308 s each on 16 vCPUs (AMD EPYC, Intel Xeon).", "r²SCAN+rVV10 elastic constants in VASP, 6 runs (97 to 104 atoms): 1,361 to 3,163 s each on 16 vCPUs (AMD EPYC, Intel Xeon).", "HSE06 levels in VASP, 4 runs (97 to 104 atoms): 241 to 316 s each on 16 vCPUs (AMD EPYC, Intel Xeon).", "r²SCAN optical spectrum in VASP, 4 runs (97 to 104 atoms): 1,231 to 1,602 s each on 16 vCPUs (AMD EPYC, Intel Xeon)."]}